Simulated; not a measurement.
{"material": "amorphous Si₀.₆Ge₀.₄O₂ on monolayer MoS₂", "family": "amorphous insulators on monolayer channels", "design": {"channel": "MoS2", "host": "Si", "guest": "Ge", "share": 0.4, "nitrogen": 0}, "what": "one periodic stack of amorphous Si₀.₆Ge₀.₄O₂ and monolayer MoS₂, with two interfaces", "formula": "Mo12Ge17H8O88S24Si25", "method": "A stack is periodic, with one perfect trigonal prismatic sheet of 12 formula units between the two faces of a film of the insulator. The film was melted and quenched alone by the learned potential PET-MAD, with every mass set to 25 u, and four hydrogens on each face, which extra anions balance (two H₂O in an oxide). Restraints kept it within 21 Å, the anions apart, and each hydrogen on an anion near its face. That potential, with D3's dispersion, laid the sheet on the film and set the stack's height. Then r²SCAN+rVV10 relaxed its atoms for up to about eight steps at Γ, and r²SCAN at one other k-point lined up the sheet and the film's middle by the potentials at their atoms. The insulator's edges are medians over 6 cells of the glass alone, which PET-MAD quenched and r²SCAN relaxed. They are from PBE0 with 1/ε∞ of exact exchange, in one snapshot of PET-MAD's zero-point and 300 K vibrations. The sheet is cut from the 2H crystal, as r²SCAN+rVV10 relaxes that. Its edges are the free sheet's in HSE06, each moved as spin–orbit coupling moves r²SCAN's. The code is our DFT code, but for the crystal, the spin–orbit shifts and the glass's ε∞, which are VASP's.", "check_against_measurements": {"summary": "This method failed its check, against 20 barriers for holes by photoemission on MoS₂ and WS₂ of one or more layers. A change of insulator was 1.31 eV off (root mean square), where 0.5 was allowed and predicting no change gives 1.28. The values were 1.0 eV off, and the worst, one each of TiO₂ and ZnO, 2.5 eV. Three changes of channel on silica were 0.95 eV off, against 0.57. Six conduction edges by internal photoemission were from 0.4 eV too low to 1.4 eV too high. These figures are from before hydrogen was tethered to the anions in the melt. The channel's gap, which the barrier for electrons subtracts, is unchecked, as are the density, the permittivity and the bonds.", "properties": {}}, "caveats": ["The barriers rest on the dipoles of the film's faces, which the potential and the assumed amount of hydrogen set, and the standard errors leave that out. The potential feels no long-range field, and nothing keeps a film unpolarised. So a stack's barriers are for the film's middle, between faces whose own can differ by 2 eV. An insulator that is grown on a sheet may meet it quite differently, and its screening of the sheet's gap isn't included.", "A stack has a gap if r²SCAN gives it over 0.3 eV at its one k-point. The others are averaged in, and the mean is unsound if they are the majority.", "By our own rule, a cell is partly crystallised if its cations' strongest Bragg peak is over half a perfect crystal's. Glassy ones have 0.15 to 0.4 of it, and some lie between.", "The hybrid's gaps of these glasses can miss those of real films by about 2 eV either way. Silica's is 9.9 eV against a measured 8.9 (Afanas'ev and Stesmans, 2000).", "The quick quench leaves defects in some films, such as molecules of water, or silicon with under four anions."], "against_photoemission": "This very pair wasn't compared. In the check's SiO₂ on monolayer MoS₂, the insulator's conduction edge over the channel's valence edge is 1.41 eV above one group's measured value. In the check's SiO₂ on multilayer MoS₂, the insulator's conduction edge over the channel's valence edge is 0.97 eV above one group's measured value. This design may miss by another amount.", "this_stack": {"electron_barrier_ev": 3.61, "hole_barrier_ev": 2.843, "r2scan_gap_at_one_k_point_ev": 1.631}, "mean_of_all_stacks": {"electron_barrier_ev": 2.723, "hole_barrier_ev": 3.731, "percent_with_a_gap": 62.5}, "partly_crystallised": false, "strongest_bragg_peak_of_the_cations": 0.262, "closest_pair_across_without_hydrogen": {"atoms": "S–O", "angstrom": 3.08}, "hydrogens_on_no_anion": 0, "oxygens_with_two_or_more_hydrogens": 0, "silicons_with_under_four_anions": 0, "quench_ps": 14.1, "structure_from_learned_potential": {"lattice_angstrom": [[11.0, 0.0, 0.0], [-5.5, 9.526, 0.0], [0.0, 0.0, 28.301]], "sites_fractional": [["Mo", 0.1925, 0.7109, 0.0485], ["S", 0.8582, 0.3756, 0.9937], ["S", 0.8588, 0.3758, 0.1036], ["Mo", 0.3591, 0.0426, 0.049], ["S", 0.025, 0.7091, 0.9935], ["S", 0.0252, 0.7104, 0.1033], ["Mo", 0.1933, 0.2094, 0.0484], ["S", 0.8579, 0.875, 0.9935], ["S", 0.8588, 0.876, 0.1034], ["Mo", 0.36, 0.5425, 0.0485], ["S", 0.0261, 0.2091, 0.9934], ["S", 0.0261, 0.2099, 0.1029], ["Mo", 0.5252, 0.8753, 0.0487], ["S", 0.1929, 0.5438, 0.9946], ["S", 0.1922, 0.5436, 0.1027], ["Mo", 0.5249, 0.3756, 0.0487], ["S", 0.1938, 0.0426, 0.9938], ["S", 0.1916, 0.0425, 0.1035], ["Mo", 0.6917, 0.7088, 0.0487], ["S", 0.3596, 0.3762, 0.9934], ["S", 0.3587, 0.3763, 0.1035], ["Mo", 0.8589, 0.0419, 0.0484], ["S", 0.5259, 0.7092, 0.9937], ["S", 0.5252, 0.7089, 0.1037], ["Mo", 0.6913, 0.209, 0.0488], ["S", 0.3594, 0.8769, 0.9938], ["S", 0.3588, 0.8761, 0.1039], ["Mo", 0.8579, 0.5423, 0.0486], ["S", 0.5245, 0.2087, 0.994], ["S", 0.525, 0.2096, 0.1039], ["Mo", 0.0254, 0.8763, 0.0483], ["S", 0.6912, 0.5421, 0.9938], ["S", 0.6915, 0.5424, 0.1036], ["Mo", 0.025, 0.3756, 0.0484], ["S", 0.6922, 0.0429, 0.994], ["S", 0.6925, 0.0425, 0.1036], ["Si", 0.6168, 0.2896, 0.8385], ["O", 0.0741, 0.2619, 0.7116], ["O", 0.7079, 0.1712, 0.5384], ["Ge", 0.7769, 0.2683, 0.488], ["O", 0.1162, 0.556, 0.5543], ["Si", 0.1182, 0.149, 0.6921], ["O", 0.527, 0.3924, 0.3419], ["O", 0.0521, 0.9924, 0.2703], ["O", 0.6286, 0.1564, 0.8167], ["O", 0.6877, 0.7829, 0.8653], ["Si", 0.0298, 0.6344, 0.5612], ["O", 0.6214, 0.9443, 0.3701], ["O", 0.0786, 0.115, 0.6374], ["Ge", 0.1049, 0.8421, 0.4662], ["Si", 0.3679, 0.3188, 0.8193], ["O", 0.1519, 0.7129, 0.7512], ["O", 0.2883, 0.2096, 0.3787], ["O", 0.5353, 0.8156, 0.2171], ["O", 0.5672, 0.8725, 0.8011], ["Si", 0.1095, 0.0268, 0.8313], ["O", 0.4476, 0.3922, 0.7703], ["Si", 0.6364, 0.1337, 0.6806], ["O", 0.685, 0.1502, 0.4414], ["Si", 0.1882, 0.098, 0.5286], ["O", 0.3021, 0.9945, 0.226], ["Si", 0.2952, 0.715, 0.449], ["Si", 0.3818, 0.1598, 0.6659], ["Ge", 0.0241, 0.1828, 0.5917], ["Si", 0.0679, 0.7627, 0.7881], ["O", 0.1008, 0.0304, 0.8885], ["Ge", 0.621, 0.4535, 0.7526], ["Ge", 0.78, 0.7107, 0.4445], ["O", 0.2154, 0.1823, 0.8105], ["O", 0.8817, 0.1809, 0.8798], ["Si", 0.9135, 0.8954, 0.7568], ["O", 0.369, 0.5822, 0.2759], ["Ge", 0.3787, 0.7294, 0.2498], ["Ge", 0.7728, 0.1692, 0.2842], ["O", 0.1694, 0.5528, 0.4449], ["O", 0.0569, 0.7359, 0.5152], ["O", 0.4346, 0.4531, 0.4179], ["O", 0.2496, 0.2253, 0.2113], ["O", 0.1566, 0.9138, 0.815], ["Si", 0.1216, 0.4054, 0.4725], ["O", 0.7986, 0.2533, 0.6926], ["Si", 0.5711, 0.8291, 0.8557], ["O", 0.7306, 0.3978, 0.487], ["O", 0.979, 0.1199, 0.2093], ["O", 0.0877, 0.3595, 0.6012], ["Si", 0.2752, 0.3428, 0.401], ["Ge", 0.4261, 0.0189, 0.2711], ["O", 0.8588, 0.5378, 0.5635], ["Ge", 0.6454, 0.1111, 0.3835], ["Ge", 0.2206, 0.9025, 0.6039], ["Ge", 0.2234, 0.0883, 0.2492], ["Ge", 0.9259, 0.2647, 0.7321], ["O", 0.7754, 0.2212, 0.3425], ["O", 0.3531, 0.6425, 0.5892], ["O", 0.094, 0.5125, 0.2911], ["O", 0.5979, 0.9018, 0.5641], ["O", 0.2295, 0.816, 0.4356], ["O", 0.602, 0.1199, 0.2614], ["O", 0.3578, 0.9118, 0.5706], ["O", 0.5843, 0.4409, 0.5567], ["O", 0.9331, 0.7594, 0.7633], ["Ge", 0.7087, 0.1409, 0.8702], ["Si", 0.1032, 0.5696, 0.7834], ["O", 0.6876, 0.8032, 0.434], ["O", 0.5641, 0.666, 0.3578], ["Si", 0.2953, 0.5437, 0.8524], ["O", 0.0295, 0.0027, 0.7208], ["Si", 0.4248, 0.2243, 0.3515], ["O", 0.8652, 0.3007, 0.2437], ["O", 0.2329, 0.6774, 0.212], ["Ge", 0.0234, 0.4608, 0.2334], ["Si", 0.7292, 0.5034, 0.5283], ["Si", 0.2269, 0.4831, 0.5713], ["O", 0.03, 0.6266, 0.8227], ["O", 0.2878, 0.9909, 0.6569], ["O", 0.3449, 0.2315, 0.5305], ["O", 0.1738, 0.0198, 0.4783], ["O", 0.4996, 0.1365, 0.3681], ["O", 0.1565, 0.9901, 0.5712], ["O", 0.9871, 0.423, 0.7612], ["O", 0.9646, 0.562, 0.2052], ["O", 0.8082, 0.8411, 0.2289], ["O", 0.2353, 0.5562, 0.8016], ["O", 0.1591, 0.4756, 0.8872], ["O", 0.7494, 0.6442, 0.5011], ["Si", 0.561, 0.5247, 0.3789], ["Si", 0.6926, 0.0643, 0.5804], ["O", 0.9523, 0.969, 0.8098], ["O", 0.9579, 0.8037, 0.4308], ["O", 0.2255, 0.4359, 0.5156], ["O", 0.9536, 0.3241, 0.4809], ["O", 0.4614, 0.266, 0.8481], ["O", 0.1534, 0.3008, 0.4384], ["O", 0.4193, 0.6968, 0.8702], ["Ge", 0.2137, 0.4557, 0.3042], ["O", 0.1236, 0.4003, 0.2003], ["O", 0.6942, 0.5312, 0.7036], ["O", 0.8354, 0.1235, 0.7716], ["O", 0.0682, 0.1428, 0.5363], ["O", 0.2845, 0.2012, 0.6985], ["O", 0.6212, 0.0988, 0.6251], ["Si", 0.1232, 0.2639, 0.2214], ["O", 0.3583, 0.1335, 0.2986], ["O", 0.8427, 0.0886, 0.5969], ["O", 0.7099, 0.5721, 0.4028], ["O", 0.6043, 0.9665, 0.8885], ["Si", 0.9105, 0.9956, 0.249], ["O", 0.0824, 0.7318, 0.6091], ["O", 0.69, 0.2874, 0.8897], ["O", 0.4297, 0.2504, 0.6184], ["O", 0.3823, 0.8528, 0.2913], ["Ge", 0.6852, 0.9632, 0.7561], ["O", 0.5241, 0.1854, 0.6946], ["O", 0.5986, 0.9907, 0.7103], ["O", 0.4129, 0.7366, 0.4097], ["O", 0.3546, 0.4357, 0.8496], ["O", 0.3825, 0.7582, 0.4971], ["O", 0.335, 0.415, 0.5888], ["Si", 0.4229, 0.3422, 0.574], ["O", 0.1411, 0.2869, 0.2789], ["O", 0.7555, 0.8542, 0.7426], ["O", 0.6972, 0.422, 0.8025], ["Si", 0.5725, 0.7892, 0.3944], ["O", 0.2448, 0.4294, 0.3604], ["Ge", 0.4164, 0.7952, 0.5572], ["O", 0.8228, 0.0403, 0.2848], ["H", 0.8639, 0.5071, 0.2015], ["H", 0.71, 0.8158, 0.2272], ["H", 0.5196, 0.7867, 0.1841], ["H", 0.2066, 0.7486, 0.2079], ["H", 0.9494, 0.2804, 0.8771], ["H", 0.7822, 0.8457, 0.8542], ["H", 0.1702, 0.5041, 0.9199], ["H", 0.0581, 0.0821, 0.9006]]}, "structure_after_r2scan": {"lattice_angstrom": [[11.0, 0.0, 0.0], [-5.5, 9.526, 0.0], [0.0, 0.0, 28.301]], "sites_fractional": [["Mo", 0.2402, 0.7495, 0.0483], ["S", 0.9062, 0.4151, 0.9926], ["S", 0.9071, 0.4146, 0.103], ["Mo", 0.407, 0.0821, 0.0486], ["S", 0.0735, 0.7486, 0.9928], ["S", 0.0734, 0.7495, 0.1033], ["Mo", 0.2407, 0.2486, 0.0477], ["S", 0.9061, 0.9147, 0.9926], ["S", 0.9073, 0.9157, 0.1031], ["Mo", 0.4068, 0.5819, 0.0479], ["S", 0.0735, 0.248, 0.9923], ["S", 0.0743, 0.2486, 0.1023], ["Mo", 0.5733, 0.9155, 0.0482], ["S", 0.2408, 0.5839, 0.9933], ["S", 0.24, 0.5818, 0.1028], ["Mo", 0.5734, 0.4154, 0.0483], ["S", 0.2415, 0.0819, 0.9929], ["S", 0.2393, 0.0817, 0.1032], ["Mo", 0.7404, 0.7487, 0.0482], ["S", 0.4075, 0.4156, 0.9925], ["S", 0.4063, 0.4153, 0.1031], ["Mo", 0.9067, 0.0816, 0.0478], ["S", 0.574, 0.7491, 0.9929], ["S", 0.5729, 0.7483, 0.1033], ["Mo", 0.7399, 0.2486, 0.0481], ["S", 0.4068, 0.916, 0.9931], ["S", 0.4069, 0.9152, 0.1038], ["Mo", 0.907, 0.5819, 0.0481], ["S", 0.5725, 0.2484, 0.9933], ["S", 0.5739, 0.2491, 0.1037], ["Mo", 0.0734, 0.9155, 0.0478], ["S", 0.7402, 0.5819, 0.993], ["S", 0.7406, 0.582, 0.1034], ["Mo", 0.0734, 0.4151, 0.0477], ["S", 0.7394, 0.0821, 0.9931], ["S", 0.7405, 0.082, 0.1033], ["Si", 0.6111, 0.2796, 0.8396], ["O", 0.0595, 0.2435, 0.7133], ["O", 0.6933, 0.154, 0.5377], ["Ge", 0.7599, 0.2542, 0.4878], ["O", 0.0972, 0.538, 0.5541], ["Si", 0.1036, 0.1311, 0.6933], ["O", 0.5145, 0.3848, 0.3418], ["O", 0.043, 0.9959, 0.2645], ["O", 0.6168, 0.1436, 0.8171], ["O", 0.6792, 0.7708, 0.8648], ["Si", 0.0128, 0.6179, 0.5623], ["O", 0.6088, 0.9335, 0.3704], ["O", 0.0631, 0.0995, 0.6385], ["Ge", 0.0891, 0.827, 0.4678], ["Si", 0.3595, 0.3038, 0.8214], ["O", 0.1369, 0.6936, 0.7524], ["O", 0.2737, 0.2003, 0.3774], ["O", 0.5263, 0.8174, 0.218], ["O", 0.5549, 0.8603, 0.8021], ["Si", 0.1002, 0.009, 0.8328], ["O", 0.4374, 0.3761, 0.772], ["Si", 0.6239, 0.1189, 0.6812], ["O", 0.6657, 0.1428, 0.4399], ["Si", 0.1717, 0.0818, 0.5301], ["O", 0.2953, 0.9989, 0.2231], ["Si", 0.2808, 0.702, 0.4494], ["Si", 0.3679, 0.1432, 0.6671], ["Ge", 0.0084, 0.1669, 0.5929], ["Si", 0.0546, 0.7437, 0.7897], ["O", 0.0909, 0.008, 0.8901], ["Ge", 0.6105, 0.4388, 0.7534], ["Ge", 0.7637, 0.6972, 0.4459], ["O", 0.2089, 0.1645, 0.8127], ["O", 0.8749, 0.1656, 0.8783], ["Si", 0.9016, 0.8785, 0.7586], ["O", 0.359, 0.5868, 0.2773], ["Ge", 0.3696, 0.7337, 0.2508], ["Ge", 0.7608, 0.169, 0.2818], ["O", 0.1551, 0.5399, 0.4452], ["O", 0.0393, 0.7197, 0.5163], ["O", 0.4191, 0.4421, 0.4178], ["O", 0.2429, 0.2328, 0.2082], ["O", 0.1457, 0.8951, 0.816], ["Si", 0.1048, 0.3913, 0.4723], ["O", 0.7858, 0.2381, 0.6939], ["Si", 0.5626, 0.8177, 0.8564], ["O", 0.715, 0.3846, 0.488], ["O", 0.9717, 0.1284, 0.2054], ["O", 0.0711, 0.3436, 0.6018], ["Si", 0.26, 0.3327, 0.4003], ["Ge", 0.417, 0.0237, 0.2694], ["O", 0.8418, 0.5225, 0.5647], ["Ge", 0.6291, 0.0997, 0.3819], ["Ge", 0.2051, 0.8863, 0.6044], ["Ge", 0.2156, 0.0929, 0.2449], ["Ge", 0.9119, 0.2476, 0.7336], ["O", 0.7578, 0.211, 0.3409], ["O", 0.3346, 0.6267, 0.5892], ["O", 0.0839, 0.5126, 0.2916], ["O", 0.5812, 0.8869, 0.5649], ["O", 0.2141, 0.8025, 0.437], ["O", 0.5921, 0.1215, 0.2576], ["O", 0.3394, 0.8952, 0.5695], ["O", 0.5675, 0.4253, 0.5578], ["O", 0.9192, 0.7413, 0.7658], ["Ge", 0.7026, 0.1286, 0.8691], ["Si", 0.0918, 0.5523, 0.785], ["O", 0.6723, 0.7907, 0.435], ["O", 0.551, 0.6562, 0.3583], ["Si", 0.2881, 0.5309, 0.8546], ["O", 0.0157, 0.9838, 0.7216], ["Si", 0.4106, 0.2169, 0.3501], ["O", 0.8552, 0.3058, 0.2432], ["O", 0.2246, 0.6834, 0.2129], ["Ge", 0.0138, 0.4654, 0.2337], ["Si", 0.7125, 0.4889, 0.5296], ["Si", 0.2091, 0.4666, 0.5715], ["O", 0.0198, 0.6092, 0.825], ["O", 0.2753, 0.9745, 0.6571], ["O", 0.3289, 0.2142, 0.532], ["O", 0.1575, 0.0044, 0.4796], ["O", 0.4823, 0.1235, 0.3642], ["O", 0.1386, 0.9729, 0.5725], ["O", 0.9754, 0.404, 0.7641], ["O", 0.9577, 0.5716, 0.2075], ["O", 0.8004, 0.8478, 0.2223], ["O", 0.2252, 0.5427, 0.8042], ["O", 0.1592, 0.4632, 0.8928], ["O", 0.7315, 0.6293, 0.5024], ["Si", 0.547, 0.5149, 0.3793], ["Si", 0.6776, 0.0494, 0.5807], ["O", 0.9439, 0.9556, 0.811], ["O", 0.9418, 0.7891, 0.4325], ["O", 0.2067, 0.4181, 0.5159], ["O", 0.9358, 0.3092, 0.4793], ["O", 0.457, 0.2573, 0.851], ["O", 0.1373, 0.2886, 0.4375], ["O", 0.4123, 0.6845, 0.8715], ["Ge", 0.2033, 0.4553, 0.304], ["O", 0.115, 0.4089, 0.1995], ["O", 0.6803, 0.5143, 0.7038], ["O", 0.8207, 0.106, 0.7728], ["O", 0.0521, 0.127, 0.5375], ["O", 0.2698, 0.183, 0.6996], ["O", 0.6085, 0.0866, 0.6254], ["Si", 0.116, 0.2709, 0.2185], ["O", 0.3474, 0.136, 0.2958], ["O", 0.8271, 0.0721, 0.5974], ["O", 0.6946, 0.5599, 0.404], ["O", 0.5985, 0.9558, 0.8892], ["Si", 0.9021, 0.0007, 0.2439], ["O", 0.0679, 0.7153, 0.6101], ["O", 0.6903, 0.278, 0.8894], ["O", 0.4141, 0.2353, 0.6198], ["O", 0.373, 0.8591, 0.2913], ["Ge", 0.6719, 0.9459, 0.7563], ["O", 0.5103, 0.1685, 0.6955], ["O", 0.5873, 0.9745, 0.7098], ["O", 0.3983, 0.7258, 0.4096], ["O", 0.3414, 0.4188, 0.8513], ["O", 0.3694, 0.7432, 0.4973], ["O", 0.3177, 0.3987, 0.589], ["Si", 0.4064, 0.3259, 0.5753], ["O", 0.1337, 0.2903, 0.2762], ["O", 0.7429, 0.8368, 0.7448], ["O", 0.6901, 0.4114, 0.8033], ["Si", 0.5585, 0.7785, 0.395], ["O", 0.2311, 0.4204, 0.3596], ["Ge", 0.4004, 0.7799, 0.5574], ["O", 0.8131, 0.042, 0.2802], ["H", 0.8567, 0.5202, 0.2042], ["H", 0.7012, 0.8186, 0.2232], ["H", 0.5098, 0.7959, 0.1845], ["H", 0.2006, 0.7561, 0.2077], ["H", 0.9431, 0.2653, 0.8776], ["H", 0.7739, 0.8338, 0.854], ["H", 0.1417, 0.5278, 0.9103], ["H", 0.042, 0.0529, 0.9028]]}, "definitions": "The barrier for holes is the channel's valence edge less the insulator's, and that for electrons is the insulator's conduction edge less the channel's. By our own rule, the glass's valence edge passes over one filled level for every 20 anions, which in oxides usually puts it 0.2 to 0.7 eV under the highest, and with nitrogen can put it further. Its conduction edge passes over up to as many empty levels that are spread over fewer than ten atoms.", "run_times": ["r²SCAN and HSE06 on the channel in our DFT code, 2 runs (3 to 12 atoms): 8 to 30 s each on 16 vCPUs (AMD EPYC, Intel Xeon).", "melt, quench and vibrations of the glass with PET-MAD, 6 runs (114 atoms): 1,279 to 2,424 s each on 4 vCPUs (AMD EPYC, Intel Xeon).", "r²SCAN relaxation of the glass in our DFT code, 6 runs (114 atoms): 92 to 279 s each on 16 vCPUs (AMD EPYC, Intel Xeon).", "levels of the glass in our DFT code, once with HSE06 and twice with dielectric-dependent PBE0, 6 runs (114 atoms): 265 to 495 s each on 16 vCPUs (AMD EPYC, Intel Xeon).", "melt and quench of the film with PET-MAD, 16 runs (138 atoms): 881 to 2,428 s each on 4 vCPUs (AMD EPYC, Intel Xeon).", "relaxation of the sheet on the film with PET-MAD and D3, 16 runs (174 atoms): 375 to 649 s each on 4 vCPUs (AMD EPYC, Intel Xeon).", "r²SCAN+rVV10 relaxation of the stack in our DFT code, 16 runs (174 atoms): 62 to 186 s each on 16 vCPUs (AMD EPYC, Intel Xeon)."]}